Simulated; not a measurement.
{"formula": "Y2ScRhGa3Ge2", "space_group": "Amm2", "property": "optical response and colour of a metal", "method": {"name": "r²SCAN", "program": "dft", "known_error": "In our tests on 21 metals, its reflectance near 633 nm missed the measured one by 4 percentage points in the median, but by 19 to 28 in copper, TiN and AuAl₂, and in an earlier test by 38 in VN."}, "notes": ["The spectrum is that of independent particles, without local fields or spin–orbit coupling. The free electrons' damping isn't calculated, but taken as 0.1 eV. The transitions between bands are smeared by 0.1 eV, and their lifetimes, which would smooth peaks and dips, are left out.", "A reflectance is a flat surface's at normal incidence, and the colour is that of its mirror reflection in daylight. They and ε are means over polarisations. The film is free-standing and has that mean ε, and the sunlight is AM1.5G. The sphere is far smaller than the wavelength, and a value for a range is a mean over photon energy. The dip is the lowest clear local minimum from 390 to 750 nm, and its place is only rough.", "The lowest plasmon is taken as the first energy at which ε₁ rises through zero with an ε₂ under 2, or under 5 if that zero is sharp. The strongest peak of energy loss can lie far higher. Over 8 eV ε₁ often grazes zero, so the plasmon can be many eV wide, and another zero could have counted. Its energy hasn't been tested against measurement."], "values": {"unscreened_plasma_energy_of_free_electrons_eV": 2.82, "least_unscreened_plasma_energy_over_polarisations_eV": 2.64, "polarisation_of_plasmon_and_onset": "along a", "lowest_plasmon_eV": 15.28, "interband_onset_eV": null, "reflectance_percent": {"450 nm": 54, "550 nm": 49, "633 nm": 51, "650 nm": 52}, "permittivity_at_633_nm": {"ε1": 8.9, "ε2": 21}, "dip_in_reflectance": {"wavelength_nm": 390, "reflectance_percent": 49}, "interband_ε2": {"0.5 eV": 20, "0.75 eV": 10, "1 eV": 10, "1.25 eV": 20, "1.5 eV": 24, "2 eV": 20, "3 eV": 18, "5 eV": 8.9}, "colour_CIELAB": {"L*": 76, "a*": 2, "b*": -4, "C*": 4}, "sunlight_absorbed_by_an_opaque_piece_percent": 49, "daylight_through_a_10_nm_film_percent": 20, "width_of_hyperbolic_range_eV": 0.0, "absorption_of_a_small_sphere_in_water_um2_per_um3": {"400 to 700 nm": 10, "700 to 1350 nm": 2.9}, "mean_interband_ε2_from_800_to_2500_nm": 16}, "structure": {"cell": {"a": 4.155, "b": 11.77, "c": 6.906}, "sites": [["Y", "4d", 0, 0.2058, 0], ["Sc", "2a", 0, 0, 0.3861], ["Rh", "2a", 0, 0, 0.7783], ["Ga", "2b", 0.5, 0, 0.0227], ["Ga", "4e", 0.5, 0.1168, 0.6718], ["Ge", "4e", 0.5, 0.1601, 0.2929]], "relaxed_in": "r²SCAN", "starting_structure": "a calculated one from the Open Quantum Materials Database"}, "ground_state": {"method": "r²SCAN", "program": "dft", "energy_above_hull_meV_per_atom": 4, "magnetic_order": "none"}, "notes_on_the_results": {"notes": ["The free electrons' plasma energy is 2.82 eV (3.1 along a, 2.6 along b and 2.7 along c). The plasmon is given for light polarised along a, where the crystal conducts best. That polarisation's ε₁ first rises through zero at 0.68 eV, but with an ε₂ of 8.5 that is too damped to count as a plasmon. The lowest zero that is sharp, or has little loss, is the plasmon at 15.28 eV.", "Up to 8 eV, the mean ε₂ of the transitions between bands has local peaks of 27 at 1.7 eV and 28 at 2.6 eV. For light polarised along a, the ε₂ of the transitions between bands is already over 1 at 0.3 eV, the lowest energy that is looked at, so no onset is given. A clear window, in which it stays under 1 just above the plasmon, is looked for only where the plasmon lies under 5 eV.", "At 633 nm, by axis, ε is −1.1 + 21i along a, 14 + 19i along b and 13 + 23i along c. Depending on the polarisation, it reflects 56% along a, 48% along b and 51% along c, a contrast of 8 points.", "The absorption of a small sphere of it in water has no strong, clear peak between 0.5 and 5 eV, but rises to 57 μm² per μm³ by 5 eV. The sphere's plasmon needs ε₁ near −3.5 and a small ε₂.", "From 2.77 eV to 3.14 eV, ε₁ is negative for one polarisation and positive for another, and that is the widest of several such stretches. But to count as hyperbolic it has to be larger in size than ε₂ in both, and no such range is 0.05 eV wide. Within that stretch it comes nearest at 2.96 eV, where ε is 3.8 + 14i along a, −0.52 + 21i along b and −3.8 + 23i along c."]}, "run_times": {"this_property": ["r²SCAN single point with independent-particle optics (9 atoms, 360 k-points, 180-point k-mesh for the optics, 130 bands, k·p interpolation between the k-points): 94 s on 4 vCPUs (AMD EPYC)."]}}